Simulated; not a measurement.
{"formula": "Y4N2Se2S", "space_group": "C2/m", "property": "elastic stiffness", "method": {"name": "r²SCAN, from the stresses under strains of about 1% with the atoms relaxed, at 0 K", "program": "dft", "known_error": "In our tests of r²SCAN on semiconductors and insulators without moments, the bulk modulus was typically 6% from the measured one (167 crystals), and the shear modulus 4%, mostly too high (57)."}, "notes": ["The constants are the independent ones, in Voigt's notation, with x along a and y in the plane of a and b.", "The first three moduli are a polycrystal's, as Hill's means of Reuss's and Voigt's bounds, and they give the sound speeds and the Debye temperature. The hydrostatic bulk modulus is a single crystal's, in the limit of zero pressure. The minimum conductivity is Cahill's estimate of what vibrations alone would carry in the same solid fully disordered, at high temperature, and isn't the crystal's.", "An elastically stable crystal can still have unstable vibrations.", "The remaining notes are on the crystal's structure and ground state.", "The gap in r²SCAN is typically 20 to 30% too narrow, by our tests."], "structure": {"cell": {"a": 13.254, "b": 3.905, "c": 10.077, "beta": 129.8}, "sites": [["Y", "4i", 0.241, 0, 0.3561], ["Y", "4i", 0.4415, 0, 0.1438], ["N", "4i", 0.3531, 0, 0.6403], ["Se", "4i", 0.165, 0, 0.7725], ["S", "2a", 0, 0, 0]], "relaxed_in": "r²SCAN", "starting_structure": "a calculated one, made by putting other elements into a structure from the Materials Project or the Crystallography Open Database and relaxing it with the learned potential PET-OMat"}, "values": {"bulk_modulus_GPa": 77.1, "shear_modulus_GPa": 43.5, "young_modulus_GPa": 110, "poisson_ratio": 0.26, "elastically_stable": true, "elastic_constants_GPa": {"C11": 136, "C12": 58.1, "C13": 43.3, "C22": 163, "C23": 42.0, "C33": 130, "C44": 49.3, "C55": 26.4, "C66": 59.7, "C15": -16.1, "C25": -8.9, "C35": -3.8, "C46": -7.6}, "density_g_per_cm3": 4.75, "hydrostatic_bulk_modulus_GPa": 74.8, "bulk_modulus_bounds_GPa": [74.8, 79.4], "shear_modulus_bounds_GPa": [40.9, 46.0], "universal_anisotropy_index": 0.7, "bulk_over_shear_modulus": 1.77, "young_moduli_along_x_y_z_GPa": [102, 133, 112], "linear_compressibilities_along_x_y_z_per_TPa": [4.87, 3.35, 5.15], "longitudinal_sound_speed_km_per_s": 5.33, "transverse_sound_speed_km_per_s": 3.02, "mean_sound_speed_km_per_s": 3.36, "debye_temperature_K": 356, "minimum_lattice_thermal_conductivity_W_per_m_K": 0.8}, "ground_state": {"method": "r²SCAN", "program": "dft", "energy_above_hull_meV_per_atom": 0, "magnetic_order": "none"}, "run_times": {"this_property": ["r²SCAN relaxation in a fixed cell for the elastic constants, 8 runs (9 atoms, 108 k-points): from 6 s (4 steps) to 19 s (5 steps) on 16 vCPUs (AMD EPYC), summing to 1.7 min.", "r²SCAN relaxation in a fixed cell for the elastic constants (9 atoms, 108 k-points, 3 steps): 30 s on 4 vCPUs (Intel Xeon Platinum 8488C).", "Together these used 29 vCPU-minutes."]}}